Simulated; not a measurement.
{"formula": "TbZn3", "space_group": "Pnma", "property": "surface energy and work function", "of": {"face": "(1 0 1)", "termination": "Zn, with Tb at 0.29 Å beneath it as cut"}, "method": {"name": "r²SCAN on a slab", "program": "our DFT code", "known_error": "In our r²SCAN tests, work functions were 0.2 eV too low on average and up to 0.7 (37 faces of 16 crystals), and five elements' mean surface energies within 21% of measurement; compounds' are untested."}, "notes": ["The surface stress is rough: in our test on one face of a metal, it went from 0.8 to 1.9 N/m with the mesh and the thickness.", "The cut breaks 23.0 Tb–Zn (2.98 to 3.19 Å) and 23.0 Zn–Zn (2.55 to 3.07 Å) bonds per nm², for the two new faces together.", "The slab is bare and stoichiometric. A learned potential (PET-OMat) chose its cut and starting positions, from which r²SCAN relaxed it. A reconstruction may have been missed, and no other thickness was tried.", "The remaining notes are on the crystal's structure and ground state.", "Tb is calculated as trivalent, with its 4f electrons held in the core, so their moment and levels are left out. Its PAW file is pslibrary's, regenerated with an added f projector that was set by agreement with VASP."], "values": {"surface_energy_J_per_m2": 1.33, "work_function_eV": 3.67, "tensile_surface_stress_averaged_over_directions_N_per_m": 0.6, "outer_atoms_move_out_from_slab_middle_A": {"Zn": -0.2}}, "structure": {"cell": {"a": 6.642, "b": 4.354, "c": 9.982}, "sites": [["Tb", "4c", 0.2192, 0.25, 0.1594], ["Zn", "4c", 0.0852, 0.25, 0.8531], ["Zn", "4c", 0.2777, 0.25, 0.4549], ["Zn", "4c", 0.4637, 0.25, 0.8942]], "relaxed_in": "r²SCAN", "starting_structure": "a calculated one from the Materials Project", "slab": {"atoms": 32, "thickness_A": 11.1, "surface_cell": {"a": 4.35, "b": 11.99, "gamma": 90.0}}}, "ground_state": {"method": "r²SCAN", "program": "our DFT code", "energy_above_hull_meV_per_atom": 0, "magnetic_order_without_4f_moments": "none"}, "notes_on_the_results": {"notes": ["Another cut of this face gives 1.42 J/m²."]}, "run_times": {"this_property": ["The learned potential PET-OMat, first guess at the structure, which DFT may not use (16 atoms): 9 s on 4 vCPUs (AMD EPYC).", "The learned potential PET-OMat, screening and relaxations of candidate slabs, 3 runs (at most 112 atoms): from 64 s (1 face) to 3.5 min (14 faces) on 16 vCPUs, summing to 5.8 min.", "Our DFT code, r²SCAN relaxation in a fixed cell, 6 runs (cell with vacuum): from 36 s (32 atoms, 36 k-points, 5 steps) to 7.0 min (64 atoms, 20 k-points, 5 steps) on 16 vCPUs, summing to 11 min.", "Our DFT code, r²SCAN single point, 10 runs: from 17 s (16 atoms, 819 k-points) to 2.6 min (64 atoms, 42 k-points, cell with vacuum) on 16 vCPUs, summing to 8.3 min.", "Together these used 6.7 vCPU-hours.", "These runs were for 6 cuts of its faces together."]}}